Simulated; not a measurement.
{"formula": "ScGaAl", "space_group": "P-6m2", "property": "plasma frequency and Fermi velocity", "method": {"name": "r²SCAN", "program": "The DFT code and BoltzTraP2 26.3.1", "known_error": "In our tests on 28 metals, its plasma frequencies missed the measured ones by 13% in the median and were mostly too high, most of all in the magnets Fe and FeSn, at 1.7 and 2.6 times the measured."}, "notes": ["BoltzTraP2 interpolated the bands from 297 irreducible k-points. The sums over the Fermi surface are at 300 K, without spin–orbit coupling. The plasma frequency is Drude's, unscreened. All electrons are taken to have one mean free path λ, which isn't calculated. Correlations that make electrons heavier are left out."], "structure": {"cell": {"a": 4.347, "c": 3.25}, "sites": [["Sc", "1a", 0, 0, 0], ["Ga", "1d", "1/3", "2/3", 0.5], ["Al", "1f", "2/3", "1/3", 0.5]], "relaxed_in": "r²SCAN", "starting_structure": "a calculated one from the Alexandria database"}, "values": {"plasma_frequency_eV": 4.73, "rms_fermi_velocity_1e5_m_per_s": 6.28, "resistivity_times_mean_free_path_1e-16_ohm_m2": 15.2, "lowest_plasma_frequency_eV": 3.97, "highest_plasma_frequency_eV": 5.96, "resistivity_times_mean_free_path_along_best_axis_1e-16_ohm_m2": 10.3, "resistivity_times_mean_free_path_along_worst_axis_1e-16_ohm_m2": 19.9}, "ground_state": {"method": "r²SCAN", "program": "dft", "energy_above_hull_meV_per_atom": 15, "magnetic_order": "none"}, "notes_on_the_results": {"notes": ["The plasma frequency is 3.97 eV in the ab plane and 5.96 along c, with a root mean square of 4.73. On their own k-mesh, these sums have 0.39 states per eV and atom at the Fermi level.", "The resistivity times λ is 19.9 × 10⁻¹⁶ Ω m² in the ab plane and 10.3 along c, with a harmonic mean of 15.2.", "The remaining notes are on the crystal's structure and ground state.", "Another structure of this formula, one from Alexandria in space group Pnma, lies 11 meV per atom below the crystal."]}, "run_times": {"this_property": ["r²SCAN single point with band energies, 3 runs (3 atoms, 972 k-points): from 8 s (bands at 128 k-points) to 12 s (bands at 320 k-points) on 4 vCPUs (AMD EPYC), summing to 29 s.", "BoltzTraP2, band interpolation and Boltzmann transport, 2 runs (3 atoms, 3 bands): 6 s (128 irreducible k-points) and 7 s (297 irreducible k-points) on 4 vCPUs (AMD EPYC).", "Together these used 2.8 vCPU-minutes."]}}